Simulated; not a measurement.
{"formula": "V5Si3", "space_group": "P6_3/mcm", "property": "core-level shift in X-ray photoemission", "of": {"line": "Si 2p", "reference": "silicon, in space group 227"}, "method": {"name": "r²SCAN without spin–orbit coupling, with a core electron lifted to the Fermi level on one atom in a supercell of 96 atoms, and the valence electrons relaxed (ΔSCF). Our own script subtracts the reference crystal's result", "program": "VASP 6.6.1, with our DFT code and pydefect 0.10.1 for a charged supercell's images", "known_error": "Our only tests on magnets were ten lines of Fe, Co, Ni, NiO, Co₃Sn₂S₂, CuBi₂O₄ and VN (to which r²SCAN gives moments), of which divalent Cu's lay 1.5 eV below the measured one, and the others from 0.7 below to 0.4 above, while in ionic oxides without moments most lines were about 1 eV too high."}, "notes": ["The reference is counted from its valence band's top, so the shift is higher than it would be from its Fermi level, by up to its gap. The reference's hole is corrected for its periodic images, and that is subtracted with it.", "A positive shift is a higher binding energy than the reference's. The initial-state part is from the level's depth in the ground state, and the screening part is positive where the hole is screened less well than in the reference. Satellites, vibrations and surfaces are left out.", "The level's depth is from the crystal's own cell, and the screening part from two runs of the supercell with the same settings, with the hole and without. There the hole's atom is a species of its own, and the others may have softer PAW files.", "The reference was calculated at its measured structure.", "The remaining notes are on the crystal's structure and ground state.", "A real form can lie above another if it is made at high pressure or temperature. DFT can also misrank two forms, as r²SCAN puts rutile above anatase, and hcp Co above bcc.", "r²SCAN can give a metal moments that are too large, or that the real one lacks, and can choose the wrong order."], "caution": "The crystal's structure or ground state is in some doubt; see the notes after the results.", "values": {"binding_energy_from_the_fermi_level_eV": 98.4, "binding_energy_shift_eV": -0.39, "initial_state_part_eV": -0.22, "screening_part_eV": -0.17, "counted_from": "the Fermi level", "reference_counted_from": "the valence band's top"}, "structure": {"cell": {"a": 7.106, "c": 4.802}, "sites": [["V", "4d", "1/3", "2/3", 0], ["V", "6g", 0.2463, 0, 0.25], ["Si", "6g", 0.6047, 0, 0.25]], "relaxed_in": "r²SCAN", "starting_structure": "a calculated one from the Materials Project"}, "ground_state": {"method": "r²SCAN", "program": "our DFT code", "energy_above_hull_meV_per_atom": 45, "magnetic_order": "ferrimagnetic", "kind_of_order_is_decided_in_this_method": false}, "notes_on_the_results": {"notes": ["The spins were started in the crystal's ferrimagnetic order. The reference, silicon, is calculated with no moments allowed, so any shift includes what the moments themselves do.", "The remaining notes are on the crystal's structure and ground state.", "The crystal lies 45 meV per atom above another structure of this formula, a measured one (COD 1539602) in space group I4/mcm.", "The magnetic order is undecided, since the lowest states are too close to rank with confidence."]}, "run_times": {"this_property": ["Our DFT code, r²SCAN DFPT permittivity and Born charges with their ground state (2 atoms, 9×9×9 k-mesh, further k-points of its own for the field's response): 3 s on 4 vCPUs (AMD EPYC).", "pydefect, image-charge correction: 2 s on 4 vCPUs (AMD EPYC).", "Its runs, timed or not, include those on its reference."]}}